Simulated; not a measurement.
{"fragment": "CH3N(CH)CH2CH2N(CH3)CH3", "formula": "C6H14N2", "face": "Ni₂Al₃(10-11)", "about": "Part of a network of reactions for the thermal atomic layer deposition of Ni2Al3 on itself. The slab was cut from the crystal at rev-vdW-DF2's lattice (a = 4.023, c = 4.895 Å), and is 8.5 Å thick, with its lowest 56% of atoms held and Al outermost. In rev-vdW-DF2 it had the lowest surface energy of 27 endings of 9 low-index faces that aren't polar, each in its smallest cell, at chemical potentials midway between those of the film's equilibria with its two neighbouring solids. In rev-vdW-DF2's tests of this slab with Cl, CO and an adatom, a finer k-mesh than the energies' moved an energy of adsorption by up to 0.01 eV (0.9%), a wider cell (where the site was the same) by 0.01 eV (0.9%), and more held layers by 0.04 eV (2.9%), where the percentages are of those energies' mean size.", "method": "Plane-wave PAW DFT. rev-vdW-DF2 made the structures and vibrations, from starts that learned potentials proposed, and r²SCAN+rVV10, optB88-vdW and RPBE are single points on those structures. optB88-vdW is close kin to rev-vdW-DF2, so their agreement shows little, and RPBE has no dispersion, so it binds large fragments too weakly. A star marks what is adsorbed. Each fragment is alone in its cell on a clean face, where a film that grows is crowded and rough. Energies are electronic, with no zero-point energy unless they say so. The slab is Al60Ni30, with its lowest 50 atoms held, in a cell of 1.21 nm² by 25 Å, with a dipole correction. Its k-mesh is 2×2 shifted for structures and 3×3 for energies, which are extrapolated from a Gaussian smearing of 0.2 eV. Each energy had a search for lower electronic states. rev-vdW-DF2's also tested for a magnet, and the other methods have spin only where it found one. Free molecules and solids were relaxed in rev-vdW-DF2 too, in cells and meshes of their own, and each method has one cutoff for them and the slab. Atoms count as bonded within 1.22 times the sum of their covalent radii plus 0.1 Å, and hollows of different stacking aren't told apart. Wavenumbers are with the slab held still, so by the reduced mass the stretch of a bond to one of its atoms is too low, by up to about half where that atom is much the lighter.", "search": "The learned potential PET-MAD relaxed 112 starts, which were made by docking it at random sites. It then tried 96 changes to the lowest. Another learned potential relaxed 144 more starts. DFT relaxed 5 of the proposed structures.", "known_errors": ["Against 9 binding energies of H, O and small molecules on Ru, Rh and Ir, derived from measurements, the mean absolute error was 0.33 eV (29% of the mean size) in rev-vdW-DF2, 0.49 (43%) in r²SCAN+rVV10, 0.33 (29%) in optB88-vdW and 0.29 (25%) in RPBE. In rev-vdW-DF2, all of them were too strong. RPBE's error is mostly that of NH₃ and two alkanes, which it binds too weakly or not at all. In rev-vdW-DF2, 7 differences between them of over 0.2 eV (0.61 on average) were 25% off, and 100% had the right sign. So rev-vdW-DF2 missed our pass mark (0.2 eV and 25%, with differences under 50% off and 85% right in sign). Trends between faces are barely tested. No measured case had a halogen, a precursor or a large ligand, or was on Mo or a compound.", "A random 75 early fragments were searched again, about three times as hard and from another seed. In rev-vdW-DF2 that found a state over 0.1 eV lower (3% of a mean formation energy) in 6 of them, by at most 0.8 eV. The larger ones among them had had about 50 to 65 starts on PET-MAD, where later ones have 112."], "formation_energy_eV": {"reaction": "6 CH4(g) + 2 NH3(g) → CH3N(CH)CH2CH2N(CH3)CH3* + 8 H2(g)", "rev-vdW-DF2": 4.52, "r²SCAN+rVV10": 5.26, "optB88-vdW": 4.36, "RPBE": 7.39, "range": "3.03 eV, 56% of their mean size (0.90 eV without RPBE)", "signs": "agree"}, "in_rev-vdW-DF2": {"bonded": "C to 2 Al; N to 1 Al (×2)", "bonds_to_the_slab_Å": {"C1–Al(s)": [2.03, 2.1], "N3–Al(s)": [2.19], "N14–Al(s)": [2.29]}, "own_bonds_Å": {"C1–N3": 1.52, "N3–C4": 1.48, "N3–C8": 1.49, "C8–C11": 1.53, "C11–N14": 1.5, "N14–C15": 1.48, "N14–C19": 1.48}, "bader_charge_e": -1.63, "bader_charges_e": {"C1": -0.95, "N3": -1.09, "C4": 0.29, "C8": 0.28, "C11": 0.27, "N14": -1.07, "C15": 0.28, "C19": 0.28}, "work_function_eV": {"clean": 3.87, "with_it": 2.79}, "largest_move_of_a_slab_atom_Å": 0.47, "wavenumbers_cm-1": "74 108 117 146 173 200 215 239 254 261 292 300 317 379 429 442 475 496 561 591 737 785 791 851 901 961 998 1026 1041 1055 1076 1101 1131 1148 1163 1203 1213 1272 1288 1322 1368 1385 1389 1409 1410 1418 1420 1422 1430 1434 1440 1448 2879 2881 2892 2900 2901 2905 2924 2954 2958 2975 2996 3001 3008 3035", "poses_and_their_eV_above_it_on_the_structures_mesh": [["C to 2 Al; N to 1 Al (×2)", 0.0], ["C to 2 Al; N to 1 Al (×2)", 0.07], ["C to 2 Al; N to 1 Al (×2)", 0.13], ["C to 2 Al; N to 1 Al (×2)", 0.16], ["C to 3 Al; N to 1 Al (×2)", 0.48]], "structure_Å": "C1 0.00 0.00 1.66; H2 -0.61 -0.15 2.58; N3 1.46 -0.11 2.05; C4 1.90 1.00 2.93; H5 1.73 1.96 2.42; H6 2.97 0.91 3.18; H7 1.29 0.98 3.86; C8 1.65 -1.40 2.77; H9 1.14 -2.16 2.16; H10 1.12 -1.34 3.73; C11 3.12 -1.79 2.97; H12 3.78 -1.10 2.42; H13 3.40 -1.74 4.04; N14 3.44 -3.17 2.48; C15 2.59 -4.17 3.19; H16 2.72 -4.06 4.28; H17 1.54 -4.04 2.92; H18 2.90 -5.17 2.88; C19 4.85 -3.44 2.86; H20 4.96 -3.41 3.96; H21 5.14 -4.43 2.49; H22 5.50 -2.68 2.41; Al(s) -0.26 -1.25 0.08; Al(s) -0.69 1.44 0.30; Al(s) 2.51 -0.22 0.13; Al(s) 3.20 -3.40 0.21"}, "run_times": ["a search for a fragment's poses with the learned potential PET-MAD (112 atoms): 816 s on 16 vCPUs (AMD EPYC).", "relaxations with a learned potential, and not DFT (112 atoms): 32 s on one shared H100.", "rev-vdW-DF2 relaxation of a slab, 6 runs (90 to 112 atoms): 31 to 184 s each on 16 vCPUs (AMD EPYC, Intel Xeon).", "rev-vdW-DF2 single point on a slab, with a search for lower electronic states, 3 runs (90 to 112 atoms): 43 to 650 s each on 16 vCPUs (AMD EPYC, Intel Xeon).", "r²SCAN+rVV10 single point on a slab, with a search for lower electronic states, 2 runs (90 to 112 atoms): 135 to 160 s each on 16 vCPUs (AMD EPYC).", "optB88-vdW single point on a slab, with a search for lower electronic states, 2 runs (90 to 112 atoms): 32 to 53 s each on 16 vCPUs (AMD EPYC).", "RPBE single point on a slab, with a search for lower electronic states, 2 runs (90 to 112 atoms): 42 to 131 s each on 16 vCPUs (AMD EPYC, Intel Xeon).", "rev-vdW-DF2 force constants of an adsorbate by finite differences in the DFT code, 4 runs (112 atoms): 527 to 710 s each on 16 vCPUs (AMD EPYC, Intel Xeon)."]}